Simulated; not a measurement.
{"formula": "Rb2CuPdF6", "space_group": "I4/mmm", "property": "orbital make-up of the electronic states", "method": {"name": "r²SCAN+U (U = 3 eV on Cu), with Löwdin's projections of the states", "program": "our DFT code", "known_error": "In our tests on eleven compounds of Cr to Ni, VASP's U, which acts on other orbitals than our DFT code's, gave the d states 1 to 9 points more of the valence edge, in one made the lowest empty state another band's, and moved the d states' centre up by up to 0.4 eV and the anion's p down by up to 0.6 in the five where those were compared, while another choice of orbitals often changes a share by 10 to 60% of itself."}, "notes": ["Our DFT code projects the states on free atoms' orbitals, made orthogonal by Löwdin's method, and our own script averages over energy, so counts and shares are approximate.", "A shell's centre is the mean energy of the middle 80% of its filled states, over all its element's atoms, and its marks are the means around their 10% and 90% points. Its count includes its share of the bonds, so a formally empty shell has one too.", "What a shell has below the lowest energy that is counted, as in the 2s bands of N, O and F, is left out, so its count can be short.", "Energies are from the valence-band top, and states are counted down to −12 eV, or −17 for Rb 4p. A shell may have gaps between its marks, so its centre is a mean and needn't be a level. Weight in a distant band can pull a mark far out, and the centre too.", "The U lowers the filled states of the shell that it acts on and raises the empty ones, so these figures depend on its size.", "The shares of the highest filled and the lowest empty state are means over any states that are degenerate with them. Those within 0.3 eV can differ, since a flatter band nearby can outweigh that state.", "The rest of the states lies in shells that aren't named, such as most elements' outer s, or in no orbital, as between the atoms. Most metals' empty p shells aren't projected on, so their neighbours' counts and shares take in part of that weight.", "These states are calculated without spin–orbit coupling, which would split Rb 4p.", "The remaining notes are on the crystal's structure and ground state.", "r²SCAN+U can choose the wrong magnetic order, or give one to a crystal that really has none.", "Where Cu is beyond divalent, the gap and the moments can be false: r²SCAN with a U gave both to LaCuO₃, whose films are paramagnetic metals (Wang et al., arXiv:2504.07369, 2025).", "With a U, an order of the d orbitals can distort a crystal far more than it really does."], "caution": "The crystal's structure or ground state is in some doubt; see the notes after the results.", "values": {"filled_shells": {"Rb 4p": {"electrons_per_atom": 6.0, "centre_eV": -8.9, "lower_mark_eV": -9.1, "upper_mark_eV": -8.4}, "Cu 3d": {"electrons_per_atom": 9.1, "centre_eV": -3.6, "lower_mark_eV": -5.9, "upper_mark_eV": -1.8}, "Pd 4d": {"electrons_per_atom": 8.3, "centre_eV": -1.95, "lower_mark_eV": -5.1, "upper_mark_eV": -0.6}, "F 2p": {"electrons_per_atom": 5.7, "centre_eV": -3.67, "lower_mark_eV": -5.7, "upper_mark_eV": -2.0}}, "shares_within_0.3_eV_of_the_valence_band_top_percent": {"Pd 4d": 50, "F 2p": 39, "Cu 3d": 6, "the rest": 5}, "shares_within_0.3_eV_of_the_conduction_band_bottom_percent": {"Pd 4d": 72, "F 2p": 15, "Cu 3d": 6, "the rest": 7}, "shares_of_the_highest_filled_state_percent": {"Pd 4d": 47, "F 2p": 43, "Cu 3d": 6, "the rest": 4}, "shares_of_the_lowest_empty_state_percent": {"Pd 4d": 67, "Cu 3d": 13, "F 2p": 10, "the rest": 10}}, "structure": {"cell": {"a": 5.82, "c": 8.801}, "sites": [["Rb", "4d", 0, 0.5, 0.25], ["Cu", "2a", 0, 0, 0], ["Pd", "2b", 0, 0, 0.5], ["F", "4e", 0, 0, 0.2575], ["F", "8h", 0.2347, 0.2347, 0]], "relaxed_in": "r²SCAN+U (U = 3 eV on Cu)", "starting_structure": "a calculated one from the Materials Project"}, "ground_state": {"method": "r²SCAN+U", "program": "our DFT code", "energy_above_hull_meV_per_atom": 13, "magnetic_order": "antiferromagnetic"}, "notes_on_the_results": {"notes": ["The highest energy at which Rb 4p holds most of the states is −8.64 eV, and the next band begins 1.60 eV above that.", "The remaining notes are on the crystal's structure and ground state.", "The crystal's relaxation began in space group Fm-3m with 10 atoms in the primitive cell, and didn't keep that symmetry.", "The electrons with a U may settle in several states, and this is the lowest that a search found in this cell.", "The crystal has moments on Pd, which has no U, and in our tests on such compounds the gap in r²SCAN+U was typically a third of HSE06's."]}, "run_times": {"this_property": ["Our DFT code, r²SCAN+U single point with density of states (20 atoms, 75 k-points, 700-point k-mesh for the density of states, spin-polarised): 2.1 min on 16 vCPUs (Intel Xeon)."]}}